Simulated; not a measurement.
{"title": "Diffusion of Nb through Mo₃Si, by Mo vacancies", "series": ["Guests in Mo₃Si, on the Mo site", "Nb in silicides, on a metal's site"], "method": "Plane-wave PAW DFT in our DFT code, in a neutral periodic cell of the ideal crystal, of fixed size, at 0 K, with no zero-point energy or spin–orbit coupling. The learned potential PET-MAD-S 1.6 proposed starting structures, and gives none of the values. r²SCAN relaxed them with quicker settings: a 2×2×2 k-mesh, a smearing of 0.2 eV, coarser grids, larger cores for a host's late metals, and plane waves that fade out around 390 eV. r²SCAN's energies are single points at those structures, on a 5×5×5 mesh (interpolated from a coarser one) with that cutoff at 450 eV and a search for lower electronic and magnetic states, and are extrapolated from a smearing of 0.1 eV to none. PBEsol, RPBE and optB86b-vdW gave single points on the coarse mesh, with spin only where r²SCAN has moments and with those structures stretched to each one's own lattice, and take r²SCAN's correction for the mesh.", "search": "The potential found 6 forms and tried 50 paths between them. r²SCAN then made 7 relaxations, screened the saddles that could matter by single points, and made 9 climbing-image elastic bands, from bent starts. No saddle's vibrations were calculated. The search allows one vacancy, within 4.6 Å of the guest, and at most one host atom on a wrong site, so it leaves out clusters of vacancies. This is diffusion through the perfect lattice, while in a real film grain boundaries are often much faster.", "definitions": "The migration barrier is the highest saddle of the lowest path found on which the guest can travel without end, over the defect's lowest form. The pair has to travel as a whole, so the vacancy must also get round the guest, or leave it and come back. A binding energy is positive where the two attract. The activation energies are the highest saddle over the lone guest on its site, with and without the cost of making the vacancy, and hold at low temperature while few guests are paired. But where a vacancy costs less than the binding energy, most guests on these sites are paired in equilibrium, so the one with equilibrium vacancies counts from the pair, and equals the migration barrier. Clusters aren't allowed for. A guest that prefers another sort of site has to pay that difference too. A removed host atom goes to a reservoir at either of two limits. Each is where the host meets that pure element (body-centred cubic Mo; diamond-cubic Si) or, if that comes first, where the other element's vacancies cost nothing. Each method has its own limits, which are named as in r²SCAN. These are outer bounds, which ignore antisites, the host's other compounds and any that the guest would form. A relaxation volume is by how much the defect would swell a free crystal, and directions are on the conventional cell's three axes.", "known_errors": "Against measurements, the main method's activation energies with equilibrium vacancies, taken at a pure element's chemical potential or midway between the two and not at these records' narrower limits, were 51% off on average (2.25 eV, and at worst 101% too high, for Mo in MoSi₂) for 10 cases in TiC, ZrC, NbC, NiAl, MoSi₂, TiSi₂, CoSi₂ and TiN, and 9 were too high. That misses our mark for the values. The other functionals erred alike. The cell's size and the search's limits explain a part. The rest, which wasn't tested, is probably that real samples are off stoichiometry, and diffuse by clusters of defects or along boundaries. So diffusion in a real film may be many decades faster. The barrier wasn't checked apart from the other terms. In tests, a final mesh 1.6 times as dense moved 9 barriers by 0.01 eV on average (0.4% of their size, and 0.03 eV at most), and 21 vacancies' formation energies by 0.03 eV on average (1.4% of their size, and 0.13 eV at most). Cells of twice the size moved 14 barriers by 0.09 eV on average (3.0% of their size, and 0.39 eV at most), and 12 vacancies' formation energies by 0.07 eV on average (2.3% of their size, and 0.29 eV at most). VASP in our DFT code's place moved 7 barriers by 0.01 eV on average (0.3% of their size, and 0.02 eV at most), and 4 vacancies' formation energies by 0.01 eV on average (0.3% of their size, and 0.02 eV at most). The search can miss a lower path or form. Of 53 routes that a test searched again, twice as hard and with other potentials, 4 ended with a saddle or a resting form over 0.1 eV lower, and 2 with one that much higher, by up to 23% of the barrier. Binding energies are less sure in proportion. The denser mesh moved 7 of them by 0.03 eV on average (9% of their size, and 0.06 eV at most), and the larger cells moved 10 by 0.04 eV (10%, and 0.14 eV at most).", "host": {"name": "Mo₃Si", "structure": "Cr₃Si type (A15)", "space_group": "Pm-3n (223)", "r²SCAN lattice constants, Å": [4.884, 4.884, 4.884], "r²SCAN bulk modulus, GPa": 264, "supercell": "128 sites, at least 13.81 Å from their images", "formation energy, eV per atom": {"r²SCAN": -0.33, "PBEsol": -0.37, "RPBE": -0.31, "optB86b-vdW": -0.31}, "r²SCAN mean Bader charges, e": {"Mo": 0.21, "Si": -0.62}, "r²SCAN chemical potentials, in eV from the pure elements'": {"Mo-rich": {"Mo": 0.0, "Si": -1.32}, "Si-rich": {"Mo": -0.44, "Si": 0.0}}}, "values": {"migration barrier, eV": {"r²SCAN": 3.42, "PBEsol": 3.33, "RPBE": 3.11, "optB86b-vdW": 3.17}, "vacancy's formation energy, eV": {"against pure Mo": {"r²SCAN": 2.22, "PBEsol": 2.33, "RPBE": 2.03, "optB86b-vdW": 2.16}, "Mo-rich": {"r²SCAN": 2.22, "PBEsol": 2.33, "RPBE": 2.03, "optB86b-vdW": 2.16}, "Si-rich": {"r²SCAN": 1.78, "PBEsol": 1.83, "RPBE": 1.62, "optB86b-vdW": 1.75}}, "activation energy with equilibrium vacancies, eV": {"Mo-rich": {"r²SCAN": 5.52, "PBEsol": 5.55, "RPBE": 5.03, "optB86b-vdW": 5.23}, "Si-rich": {"r²SCAN": 5.08, "PBEsol": 5.06, "RPBE": 4.62, "optB86b-vdW": 4.82}}, "binding energy of the lowest pair, eV": {"r²SCAN": 0.11, "PBEsol": 0.11, "RPBE": 0.11, "optB86b-vdW": 0.1}, "activation energy at a fixed concentration of vacancies, eV": {"r²SCAN": 3.3, "PBEsol": 3.23, "RPBE": 3.0, "optB86b-vdW": 3.07}, "r²SCAN binding energy of a pair 4.57 Å apart, partly with the quicker settings, eV": -0.05, "the path's highest hop that moves the guest": {"in which": "the guest moves 1.97 Å", "its top over the lowest pair, eV": {"r²SCAN": 0.79, "PBEsol": 0.73, "RPBE": 0.69, "optB86b-vdW": 0.7}}, "directions": "That barrier is for travel along [1 0 0] or any equivalent. A vacancy that goes further than 4.6 Å from the guest wasn't tried, and might open more directions at that barrier.", "migration barrier in all three dimensions (an upper bound), eV": {"r²SCAN": 3.53, "PBEsol": 3.43, "RPBE": 3.22, "optB86b-vdW": 3.29}, "agreement": "r²SCAN, PBEsol, RPBE and optB86b-vdW put the migration barrier from 3.11 to 3.42 eV, a spread of 9% of r²SCAN's value."}, "rates": {"about": "Each is log₁₀ of a rate in s⁻¹, as ν exp(−E/kT) with that functional's energy. ν is 4.2 THz, the frequency in a sine-shaped well of the limiting hop's r²SCAN height, length and mass. That leaves out the entropy and the number of equivalent hops, which can add two or more decades, and an error of 0.1 eV is 0.75 decades at 400 °C.", "one pair's passages over the highest saddle": {"100 °C": {"r²SCAN": -33.5, "PBEsol": -32.4, "RPBE": -29.3, "optB86b-vdW": -30.2}, "400 °C": {"r²SCAN": -13.0, "PBEsol": -12.3, "RPBE": -10.6, "optB86b-vdW": -11.1}, "800 °C": {"r²SCAN": -3.4, "PBEsol": -3.0, "RPBE": -2.0, "optB86b-vdW": -2.2}}}, "the lowest form, in r²SCAN": {"form": "The guest is on a site of Mo, 0.24 Å from its centre. Empty site: Mo (2.2 Å from the guest).", "guest's nearest atoms' distances, Å": {"Mo": [2.59, 2.93, 2.93, 2.93, 2.93, 3.09, 3.09, 3.09, 3.09], "Si": [2.67, 2.67, 2.82, 2.82]}, "guest's Bader charge, e": 0.96, "guest's Bader volume, Å³": 14.7, "guest's moment, μB": 0.0, "relaxation volume, Å³": -3.7, "atoms around the guest (x y z from it, Å)": "Mo 2.59 0.00 0.00; Si -1.03 0.00 2.46; Si -1.03 0.00 -2.46; Si 1.44 -2.42 0.00; Si 1.44 2.42 0.00; Mo -0.98 2.47 1.22; Mo -0.98 -2.47 1.22; Mo -0.98 -2.47 -1.22; Mo -0.98 2.47 -1.22; Mo 1.43 1.22 2.45; Mo 1.43 -1.22 2.45; Mo 1.43 -1.22 -2.45; Mo 1.43 1.22 -2.45"}, "the highest saddle, in r²SCAN": {"on a hop in which": "an atom of Mo moves 3.01 Å", "that atom's nearest atoms' distances, Å": {"Si": [2.44, 2.45], "Mo": [2.46, 2.46, 2.54, 2.99, 3.02]}, "guest's nearest atoms' distances, Å": {"Mo": [2.46, 2.47, 2.9, 3.0, 3.01, 3.01, 3.02, 3.04, 3.06], "Si": [2.73, 2.75, 2.76, 2.77]}, "guest's Bader charge, e": 0.81, "guest's Bader volume, Å³": 13.6, "guest's moment, μB": 0.0, "relaxation volume, Å³": 0.2, "atoms around the guest (x y z from it, Å)": "Mo 2.45 -0.20 -0.18; Mo -2.47 -0.02 -0.02; Si -1.20 0.01 2.45; Si 1.06 2.52 -0.22; Si -1.24 -0.03 -2.47; Si 1.19 -2.51 0.00; Mo 1.22 -1.05 2.41; Mo -1.25 -2.45 1.20; Mo 1.20 1.16 -2.50; Mo -1.29 2.44 1.22; Mo -1.30 2.43 -1.26; Mo -1.24 -2.48 -1.25; Mo 1.19 -1.28 -2.51; Mo 2.42 1.60 1.60"}, "path": {"about": "Energies here are r²SCAN's with the quicker settings, over form A, which is the lowest with the final ones. These hops can be repeated without end, and each round advances the guest by 2.44 Å along [1 0 0] on average.", "forms": {"A": {"energy, eV": 0.0, "form": "The guest is on a site of Mo, 0.24 Å from its centre. Empty site: Mo (2.2 Å from the guest)."}, "B": {"energy, eV": 0.17, "form": "The guest is on a site of Mo, 0.01 Å from its centre. Empty site: Mo (4.6 Å from the guest)."}, "C": {"energy, eV": 0.28, "form": "The guest is on a site of Mo, 0.01 Å from its centre. Empty site: Mo (3.0 Å from the guest)."}, "D": {"energy, eV": 0.16, "form": "The guest is on a site of Mo, 0.03 Å from its centre. Empty site: Mo (4.5 Å from the guest)."}}, "hops": [{"from": "A", "to": "B", "in which": "an atom of Mo moves 3.0 Å", "top, eV": 3.24}, {"from": "B", "to": "C", "in which": "an atom of Mo moves 3.01 Å", "top, eV": 3.39}, {"from": "C", "to": "D", "in which": "an atom of Mo moves 3.01 Å", "top, eV": 3.33}, {"from": "D", "to": "D", "in which": "an atom of Mo moves 3.0 Å", "top, eV": 3.35}, {"from": "D", "to": "C", "in which": "an atom of Mo moves 3.01 Å", "top, eV": 3.33}, {"from": "C", "to": "B", "in which": "an atom of Mo moves 3.01 Å", "top, eV": 3.39}, {"from": "B", "to": "A", "in which": "an atom of Mo moves 3.0 Å", "top, eV": 3.24}, {"from": "A", "to": "A", "in which": "the guest moves 1.97 Å", "top, eV": 0.82}]}, "run_times": ["r²SCAN relaxation of the perfect supercell, in our DFT code (128 atoms): 153 s on 16 vCPUs (Intel Xeon).", "r²SCAN single points at the full cutoff, on the fine mesh with a search for lower electronic states, and on the coarse mesh, in our DFT code, 11 runs (127 to 128 atoms): 42 to 60 s each on one H100.", "single points in PBEsol, RPBE, optB86b-vdW, in our DFT code, 4 runs (127 to 128 atoms): 12 to 55 s each on one H100.", "relaxations of a reference crystal or molecule in each functional, in our DFT code, 8 runs (1 to 8 atoms): 4 to 21 s each on 8 vCPUs (AMD EPYC).", "a search for forms and paths with the learned potential PET-MAD-S 1.6, which only proposes structures (127 atoms): 1,297 s on 8 vCPUs (AMD EPYC).", "a stretch of the search for the lowest path, which is many r²SCAN relaxations and elastic bands, in our DFT code (127 atoms): 200 s on one H100.", "a search for single sites' forms with the learned potential PET-MAD-S 1.6, which only proposes structures, 2 runs (127 to 128 atoms): 81 to 691 s each on 4 vCPUs (AMD EPYC).", "r²SCAN relaxations of one site, in our DFT code, 2 runs (127 to 128 atoms): 131 to 287 s each on 8 vCPUs (AMD EPYC, AMD EPYC 9755)."]}